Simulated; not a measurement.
{"formula": "Ni6Ge2Si", "space_group": "P-62m", "property": "electric field gradients and quadrupole couplings", "method": {"name": "r²SCAN", "program": "our DFT code", "known_error": "In our tests on 74 crystals, 83 quadrupole couplings of various elements lay typically 10% from the measured ones, and within 25% four times in five, though small ones can be far off."}, "notes": ["The gradients are for atoms at rest. Vzz is the tensor's principal value of largest size. A coupling is the size of eQVzz/h, for the isotope's tabulated quadrupole moment Q (Stone, IAEA, INDC(NDS)-0833, 2021). A site's number counts its element's sites in the structure's order."], "caution": "Some of these results are doubtful; see the notes after them.", "values": {"sites": {"Ni1": {"Vzz_1e21_V_per_m2": 1.7, "asymmetry": 0.01, "isotope": "61Ni", "quadrupole_coupling_size_MHz": 6.66, "highest_NQR_line_MHz": 3.33}, "Ni2": {"Vzz_1e21_V_per_m2": -1.67, "asymmetry": 0.59, "isotope": "61Ni", "quadrupole_coupling_size_MHz": 6.55, "highest_NQR_line_MHz": 3.46}, "Ge": {"Vzz_1e21_V_per_m2": 8.96, "asymmetry": 0.0, "Vzz_axis": "along c", "isotope": "73Ge", "quadrupole_coupling_size_MHz": 42.4, "highest_NQR_line_MHz": 7.07}, "Si": {"Vzz_1e21_V_per_m2": -0.14, "asymmetry": 0.0}}}, "structure": {"cell": {"a": 6.167, "c": 3.154}, "sites": [["Ni", "3f", 0.2587, 0, 0], ["Ni", "3g", 0.6155, 0, 0.5], ["Ge", "2c", "1/3", "2/3", 0], ["Si", "1b", 0, 0, 0.5]], "relaxed_in": "r²SCAN", "starting_structure": "a calculated one from the Open Quantum Materials Database"}, "ground_state": {"method": "r²SCAN", "program": "our DFT code", "energy_above_hull_meV_per_atom": 0, "magnetic_order": "none"}, "notes_on_the_results": {"notes": ["By Löwdin's projections, Ge's p orbital along the axis of Vzz holds 0.97 electrons, and the two across it 1.11 each on average. These counts move charge from anions to cations, so they compare only between sites with like neighbours, and to about 0.03 electron. In our tests an imbalance of under 0.2 electron followed the gradient poorly.", "The gradient at Ni1 and Ni2 is less sure than the known error says. In our repeats of gradients over 0.3 × 10²¹ V/m² that passed our other checks, our DFT code's and VASP's sizes differed by over a quarter at 17 of 48 sites of Ni and 12 of 44 of Ir, against 4% of all others.", "At Ni1, Ni2 and Si, a coarser mesh of k-points may change the gradient by up to a quarter, or by 0.04 × 10²¹ V/m² where it is small."]}, "run_times": {"this_property": ["Our DFT code, r²SCAN single point with electric field gradients (9 atoms, 4,394 k-points): 34 s on 16 vCPUs (AMD EPYC).", "Our DFT code, r²SCAN single point with electric field gradients (9 atoms, 2,420 k-points): 54 s on 4 vCPUs (AMD EPYC).", "Our DFT code, r²SCAN single point (9 atoms, 1,024 k-points): 36 s on 4 vCPUs (AMD EPYC).", "Together these used 15 vCPU-minutes."]}}